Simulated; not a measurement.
{"formula": "IrSi3", "space_group": "P6_3mc", "property": "the elastic constants, and the bulk, shear and Young's moduli, in a hybrid", "method": {"name": "small strains in a hybrid, starting from the crystal as relaxed in r²SCAN0", "program": "dft", "run_in": "r²SCAN0", "as_run": ["There are no elastic constants in r²SCAN0. A strained cell's energy doesn't fit a stress that is linear in the strain, as happens near an instability. That was in r²SCAN at the hybrid's lattice, where the cells are first relaxed, so none was run in the hybrid."], "in_general": "The crystal is strained slightly along each independent direction, in the hybrid that relaxed it and its own magnetic order. Each cell's atoms are relaxed on a coarse k-mesh, and r²SCAN's change of stress on a fine one corrects for that, except in a magnetic or correlated insulator, or where a strain nearly closes r²SCAN's gap. The moduli are Hill's means at 0 K. The DFT code relaxes the crystal and each strained cell's atoms, and gives the stresses. Our own scripts combine them and fit the constants."}, "values": {"bulk_modulus_in_GPa": null, "shear_modulus_in_GPa": null, "Young's_modulus_in_GPa": null}, "structure": {"cell": {"a": 4.693, "c": 6.294}, "sites": [["Ir", "2b", "1/3", "2/3", 0], ["Si", "6c", 0.1682, 0.8318, 0.3324]], "relaxed_in": "r²SCAN0", "starting_structure": "a calculated one from the Materials Project"}, "notes_on_the_results": {"notes": ["There are no elastic constants in r²SCAN0. A strained cell's energy doesn't fit a stress that is linear in the strain, as happens near an instability. That was in r²SCAN at the hybrid's lattice, where the cells are first relaxed, so none was run in the hybrid."]}, "run_times": {"this_calculation": ["r²SCAN relaxation in a fixed cell for the elastic constants, 5 runs (8 atoms, 2,475 k-points): from 15 s (4 steps) to 6.7 min (14 steps) on 16 vCPUs, summing to 11 min."]}}